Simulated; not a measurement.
{"formula": "Li8P2Se", "space_group": "Immm", "property": "band gap", "method": {"name": "HSE06, without phonons or spin–orbit coupling, but for the values that name the coupling", "program": "dft", "known_error": "In our tests on 150 semiconductors to which it gave 1 to 4 eV, HSE06 missed the measured gap by 0.3 eV on average, and was up to about 1 eV too narrow in ionic ones."}, "notes": ["Coordinates of k are in the reciprocal axes of the conventional cell."], "structure": {"cell": {"a": 4.191, "b": 5.978, "c": 12.7}, "sites": [["Li", "4g", 0, 0.2864, 0], ["Li", "4i", 0, 0, 0.1815], ["Li", "8l", 0, 0.2313, 0.3421], ["P", "4j", 0.5, 0, 0.323], ["Se", "2b", 0, 0.5, 0.5]], "relaxed_in": "r²SCAN", "starting_structure": "a calculated one from the Alexandria database"}, "values": {"band_gap_eV": 2.18, "gap_type": "direct", "valence_top_at": "zone-boundary point k = (0, 0, 1)", "conduction_bottom_at": "zone-boundary point k = (0, 0, 1)", "least_direct_gap_eV": 2.18, "band_gap_with_spin_orbit_eV": 2.18}, "ground_state": {"method": "r²SCAN", "program": "dft", "energy_above_hull_meV_per_atom": 39, "band_gap_eV": 1.93, "magnetic_order": "none"}, "notes_on_the_results": {"notes": ["Spin–orbit coupling doesn't change the gap in r²SCAN on this structure, and so is taken not to change HSE06's."]}, "run_times": {"this_property": ["HSE06 single point (11 atoms, 72 k-points): 8 s on 16 vCPUs (Intel Xeon).", "r²SCAN+SOC single point with band energies (11 atoms, 64 k-points, with a search for the band edges over many further k-points): 7 s on 16 vCPUs (Intel Xeon).", "Together these used 4.0 vCPU-minutes.", "Of these, the runs added for a study of the band edges with spin–orbit coupling (methods run: r²SCAN+SOC) used 1.9 vCPU-minutes.", "A calculation may also rest on runs that weren't added for it."]}}